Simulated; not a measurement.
{"material": "amorphous SiO₂/largely crystalline HfO₂ with an oxide layer of 50% Ca and 50% Nb, at 3.6×10¹⁴ cations/cm²", "family": "thinner and thicker dipole layers between amorphous silica and largely crystalline hafnia", "design": {"dopant": "Ca", "codopant": "Nb", "share": 50, "cations": 4}, "added_cations_1e14_per_cm2": {"Ca": 1.81, "Nb": 1.81}, "method": "Learned potentials made this structure. NEP89 quenched the two films, and PET-MAD relaxed them, and then, with every mass set to 25 u, melted the middle of the stack at 5000 K, held it at 3200 K for 4.5 ps, cooled it to 1400 K in 9 ps and then to 100 K, and relaxed it. r²SCAN at 500 eV (PAW, Γ point, dipole correction) then relaxed it for up to 12 steps, towards 0.12 eV/Å. Atoms tagged 0 stayed where the potentials put them, and those tagged 2 moved as one body. The undoped stacks' and crystalline oxides' values were calculated beforehand in the DFT code, with the same PAW files. A threshold shift is the vacuum step of a blank, which is the same stack with a layer of HfO₂, less this stack's. The blank's layer has as many cations as this one. What HSE06 adds to the blank is taken from a blank with eight. No cell was tested for whether bonds still join the silica to the hafnia.", "check_against_measurements": "At this dose the method failed its check. With La, Al and Y, mean shifts from the blank were 0.165 V off, where predicting no shift gives 0.166, though the three came out in the measured order. From the stack with no layer, which wasn't the check's zero, they were 0.05 V off. The measured values were interpolated or scaled from other doses, and the other elements and quantities are unchecked at this one. No measured shift was compared for Ca. No measured shift was compared for Nb.", "limits": "There is no silicon channel, gate metal or fixed charge, and the layer was put at the interface by hand. The potentials have no explicit long-range electrostatics. PET-MAD's energies favour large dipoles more than r²SCAN's do, so it probably exaggerates differences between layers. The slab's free faces can set its gap. The melt's height is fixed by an assumed volume for each oxide, which the added thickness mostly repeats.", "note": "This is one small glass. Its step scatters from glass to glass by 0.6 to 1.2 V, depending on the layer, so only the mean of many is a prediction. A state's shares are as the DFT code divides it among the atoms, and another division would give other shares.", "zero_of_the_shifts": "The blank only adds HfO₂ to HfO₂, which should shift nothing, yet its vacuum step lies 0.21 ± 0.05 V from that of the stack with no layer, for an unknown cause. So the zero of these shifts is unsure by about that much, and those from the blank were mostly more negative than the measured ones.", "threshold_shift_of_all_cells_V": {"mean": -0.224, "standard_error": 0.067, "cells": 128, "mean_from_the_stack_with_no_layer": -0.011}, "r2SCAN": {"vacuum_step_hafnia_less_silica_eV": -1.816, "slab_gap_eV": 2.981, "highest_filled_state_shares": {"O": 0.95, "Si": 0.0, "Hf": 0.04, "Ca": 0.0, "Nb": 0.0}, "lowest_empty_state_shares": {"O": 0.32, "Si": 0.0, "Hf": 0.06, "Ca": 0.0, "Nb": 0.62}, "threshold_shift_V": 1.055, "largest_force_left_eV_per_angstrom": 0.065, "dopants": {"Ca": {"effective_coordination_number": 5.0, "oxygen_bond_angstrom": 2.335, "share_of_its_oxygens_on_Si": 0.11, "share_of_its_oxygens_on_Hf": 0.89}, "Nb": {"effective_coordination_number": 4.77, "oxygen_bond_angstrom": 1.926, "share_of_its_oxygens_on_Si": 0.1, "share_of_its_oxygens_on_Hf": 0.9}}, "Si_O_Si_bridges": 44, "oxygens_on_one_Si": 8, "O_O_bonds": 0}, "structure_from_the_learned_potentials": {"cell_angstrom": [10.5, 10.5, 28.0], "elements": "O Si O O O Si Si Si Si O O Si O O Si O O Si O O O Si O O O O O Si Si Si O O O O O Si O Si O Si O O O Si Si O O O Si Si O O Si O Si O O O O O O Si O O Si O O O O O O Si Hf O O Hf O Hf O Hf O O Hf O Hf O O O O O Hf Hf Hf O O Hf O O O Hf O Hf O Hf O O O O Hf Hf Hf Hf O Hf O O O Hf O O O O O Hf O Hf O O O O Hf O O O O Hf O O O O O Hf O O O O Ca O Ca O Nb O Nb O O", "tags": "00010110100001111010110111100011010001011100000110011110100001100101011122221121112222111111222122112222111122111222211221212211111221112122221111111111111", "positions_angstrom": [[9.705, 2.914, 5.304], [5.353, 4.503, 6.715], [2.316, 9.972, 5.829], [5.985, 3.688, 10.624], [0.91, 6.389, 7.645], [7.573, 6.63, 15.242], [6.259, 0.077, 11.482], [0.956, 6.766, 6.046], [9.452, 5.046, 13.784], [6.154, 0.969, 7.911], [7.594, 1.298, 5.742], [10.492, 2.656, 8.455], [0.578, 3.699, 7.359], [8.086, 8.415, 10.17], [4.793, 2.611, 10.928], [1.457, 7.325, 10.001], [1.752, 9.938, 10.328], [9.18, 1.547, 6.081], [5.574, 10.148, 10.066], [6.654, 5.392, 6.336], [0.915, 4.479, 11.475], [1.253, 8.561, 11.064], [1.204, 1.643, 8.832], [10.181, 8.838, 11.509], [7.488, 8.108, 14.578], [5.559, 1.516, 11.886], [9.242, 5.933, 10.308], [7.882, 5.614, 7.341], [3.874, 9.891, 6.366], [2.011, 6.292, 8.83], [8.574, 6.494, 16.52], [6.586, 6.198, 10.093], [5.508, 2.968, 6.198], [2.966, 5.765, 12.251], [10.183, 0.298, 5.731], [0.75, 9.684, 6.294], [4.953, 0.424, 5.663], [8.02, 6.898, 9.674], [9.308, 1.839, 7.679], [2.504, 4.641, 11.214], [9.763, 0.13, 9.748], [3.468, 3.348, 11.485], [0.666, 5.363, 5.222], [6.073, 1.426, 6.345], [3.725, 6.947, 6.528], [9.153, 5.271, 6.497], [5.13, 4.514, 8.336], [2.482, 4.952, 9.597], [9.89, 4.525, 10.931], [10.303, 4.247, 6.038], [4.221, 5.457, 6.07], [9.862, 3.384, 9.77], [0.801, 0.123, 9.223], [7.898, 0.147, 11.432], [6.3, 4.725, 9.447], [3.804, 10.355, 7.93], [9.172, 4.198, 12.384], [2.442, 7.147, 5.592], [4.506, 8.368, 6.291], [0.769, 9.697, 7.928], [0.193, 8.203, 5.829], [6.12, 8.91, 14.102], [6.021, 9.488, 12.613], [7.91, 7.113, 7.992], [4.909, 0.551, 8.88], [9.692, 4.165, 15.133], [7.689, 4.542, 8.562], [4.294, 1.861, 9.583], [3.37, 6.848, 8.124], [2.228, 0.26, 14.866], [7.958, 5.648, 14.024], [8.981, 9.636, 10.749], [0.869, 6.505, 22.339], [0.86, 2.503, 20.771], [0.869, 5.028, 20.955], [4.367, 1.251, 22.351], [9.955, 1.317, 14.954], [0.734, 7.558, 18.58], [2.618, 5.354, 22.771], [0.864, 2.039, 18.762], [4.098, 0.495, 17.226], [4.065, 5.875, 17.548], [6.116, 3.914, 21.245], [6.119, 0.103, 22.778], [0.865, 1.248, 22.351], [7.865, 10.282, 20.957], [6.082, 1.159, 18.81], [6.037, 8.887, 19.107], [0.707, 3.236, 17.063], [9.552, 6.305, 18.762], [2.547, 4.375, 16.82], [2.604, 9.639, 16.499], [7.867, 6.504, 22.342], [4.363, 7.752, 20.764], [0.867, 10.283, 20.95], [4.264, 6.932, 15.625], [2.616, 2.545, 22.726], [7.862, 2.504, 20.766], [7.665, 8.946, 17.176], [7.98, 7.624, 18.59], [6.119, 7.794, 22.719], [7.866, 1.253, 22.35], [4.368, 10.279, 20.962], [2.617, 3.913, 21.25], [6.31, 6.308, 18.618], [5.905, 10.098, 15.165], [0.844, 8.731, 17.02], [7.664, 3.85, 17.085], [6.116, 9.166, 21.247], [9.616, 9.169, 21.236], [1.967, 6.779, 13.634], [4.133, 1.935, 18.699], [9.629, 8.819, 19.102], [4.367, 6.499, 22.346], [2.61, 7.797, 22.716], [9.609, 2.549, 22.727], [7.862, 7.754, 20.756], [9.76, 4.845, 17.304], [2.628, 3.556, 18.864], [9.618, 5.359, 22.769], [4.366, 5.028, 20.956], [2.956, 5.552, 15.113], [9.617, 7.8, 22.706], [4.536, 7.54, 18.745], [4.363, 2.5, 20.766], [2.615, 9.165, 21.242], [2.008, 8.324, 12.436], [1.123, 5.801, 17.39], [6.151, 3.721, 19.148], [4.51, 8.5, 16.952], [7.868, 2.228, 18.591], [9.618, 0.105, 22.767], [6.117, 5.353, 22.77], [7.61, 1.161, 16.808], [0.105, 6.168, 13.667], [6.102, 10.256, 17.193], [2.612, 0.102, 22.77], [1.254, 0.753, 17.114], [7.866, 5.032, 20.954], [0.869, 7.754, 20.753], [6.114, 2.545, 22.72], [9.615, 3.916, 21.25], [5.066, 7.687, 14.04], [2.661, 8.331, 18.97], [2.389, 3.109, 15.22], [9.545, 1.132, 18.717], [9.532, 10.185, 16.942], [2.628, 8.073, 15.169], [8.092, 2.468, 15.043], [4.568, 3.437, 17.07], [1.203, 1.698, 15.437], [2.522, 1.013, 19.309], [5.928, 4.69, 17.56], [6.166, 5.967, 15.873], [9.556, 3.669, 19.024]]}, "structure_after_r2SCAN": {"cell_angstrom": [10.5, 10.5, 28.0], "elements": "O Si O O O Si Si Si Si O O Si O O Si O O Si O O O Si O O O O O Si Si Si O O O O O Si O Si O Si O O O Si Si O O O Si Si O O Si O Si O O O O O O Si O O Si O O O O O O Si Hf O O Hf O Hf O Hf O O Hf O Hf O O O O O Hf Hf Hf O O Hf O O O Hf O Hf O Hf O O O O Hf Hf Hf Hf O Hf O O O Hf O O O O O Hf O Hf O O O O Hf O O O O Hf O O O O O Hf O O O O Ca O Ca O Nb O Nb O O", "tags": "00010110100001111010110111100011010001011100000110011110100001100101011122221121112222111111222122112222111122111222211221212211111221112122221111111111111", "positions_angstrom": [[9.705, 2.914, 5.304], [5.353, 4.503, 6.715], [2.316, 9.972, 5.829], [5.94, 3.688, 10.634], [0.91, 6.389, 7.645], [7.148, 6.434, 15.133], [6.184, 0.045, 11.486], [0.956, 6.766, 6.046], [9.088, 4.924, 13.704], [6.154, 0.969, 7.911], [7.594, 1.298, 5.742], [10.492, 2.656, 8.455], [0.578, 3.699, 7.359], [8.013, 8.438, 10.142], [4.75, 2.608, 10.929], [1.435, 7.328, 9.984], [1.696, 9.942, 10.356], [9.18, 1.547, 6.081], [5.535, 10.13, 10.058], [6.654, 5.392, 6.336], [0.823, 4.486, 11.506], [1.179, 8.547, 11.049], [1.204, 1.643, 8.832], [10.102, 8.83, 11.468], [7.06, 7.936, 14.54], [5.502, 1.498, 11.895], [9.221, 5.962, 10.295], [7.882, 5.614, 7.341], [3.874, 9.891, 6.366], [2.011, 6.292, 8.83], [8.122, 6.287, 16.426], [6.57, 6.192, 10.088], [5.508, 2.968, 6.198], [2.86, 5.735, 12.263], [10.183, 0.298, 5.731], [0.75, 9.684, 6.294], [4.953, 0.424, 5.663], [7.989, 6.914, 9.664], [9.308, 1.839, 7.679], [2.427, 4.614, 11.22], [9.718, 0.142, 9.738], [3.406, 3.323, 11.48], [0.666, 5.363, 5.222], [6.073, 1.426, 6.345], [3.725, 6.947, 6.528], [9.153, 5.271, 6.497], [5.13, 4.514, 8.336], [2.419, 4.936, 9.606], [9.814, 4.529, 10.898], [10.303, 4.247, 6.038], [4.221, 5.457, 6.07], [9.849, 3.392, 9.745], [0.769, 0.125, 9.227], [7.824, 0.128, 11.453], [6.294, 4.716, 9.451], [3.804, 10.355, 7.93], [8.982, 4.136, 12.259], [2.442, 7.147, 5.592], [4.506, 8.368, 6.291], [0.769, 9.697, 7.928], [0.193, 8.203, 5.829], [5.747, 8.802, 14.038], [5.884, 9.423, 12.568], [7.91, 7.113, 7.992], [4.909, 0.551, 8.88], [9.232, 3.994, 15.034], [7.689, 4.542, 8.562], [4.287, 1.86, 9.575], [3.37, 6.848, 8.124], [1.744, 0.062, 14.792], [7.578, 5.519, 13.875], [8.914, 9.647, 10.727], [0.359, 6.257, 22.247], [0.351, 2.255, 20.679], [0.359, 4.78, 20.863], [3.857, 1.003, 22.26], [9.464, 1.118, 14.852], [0.242, 7.347, 18.478], [2.108, 5.106, 22.679], [0.38, 1.825, 18.656], [3.614, 0.297, 17.136], [3.611, 5.682, 17.436], [5.606, 3.666, 21.153], [5.609, -0.145, 22.686], [0.355, 1.0, 22.259], [7.355, 10.033, 20.865], [5.598, 0.952, 18.726], [5.538, 8.662, 19.035], [0.222, 3.032, 16.958], [9.06, 6.081, 18.677], [2.074, 4.197, 16.692], [2.111, 9.452, 16.423], [7.357, 6.256, 22.25], [3.854, 7.504, 20.672], [0.357, 10.035, 20.858], [3.868, 6.777, 15.52], [2.106, 2.297, 22.634], [7.352, 2.256, 20.674], [7.166, 8.74, 17.111], [7.496, 7.408, 18.508], [5.609, 7.546, 22.627], [7.356, 1.004, 22.258], [3.858, 10.031, 20.87], [2.107, 3.664, 21.158], [5.83, 6.096, 18.505], [5.511, 9.991, 15.093], [0.347, 8.519, 16.928], [7.18, 3.646, 16.982], [5.607, 8.918, 21.155], [9.106, 8.921, 21.144], [1.614, 6.634, 13.548], [3.648, 1.738, 18.602], [9.134, 8.594, 19.011], [3.858, 6.251, 22.254], [2.101, 7.549, 22.624], [9.099, 2.3, 22.636], [7.353, 7.506, 20.665], [9.285, 4.639, 17.216], [2.14, 3.341, 18.757], [9.108, 5.111, 22.677], [3.856, 4.78, 20.864], [2.55, 5.384, 15.028], [9.107, 7.551, 22.614], [4.047, 7.333, 18.648], [3.854, 2.252, 20.674], [2.106, 8.917, 21.15], [1.834, 8.238, 12.455], [0.649, 5.594, 17.31], [5.626, 3.51, 19.044], [4.079, 8.313, 16.868], [7.396, 2.015, 18.499], [9.108, -0.144, 22.675], [5.607, 5.104, 22.678], [7.151, 0.968, 16.735], [-0.266, 6.061, 13.66], [5.623, 10.063, 17.126], [2.102, -0.146, 22.678], [0.759, 0.553, 17.01], [7.356, 4.783, 20.862], [0.359, 7.505, 20.661], [5.604, 2.297, 22.628], [9.105, 3.668, 21.158], [4.613, 7.66, 13.962], [2.166, 8.114, 18.871], [1.881, 2.933, 15.101], [9.062, 0.909, 18.634], [9.043, 9.97, 16.837], [2.176, 7.87, 15.127], [7.601, 2.258, 14.944], [4.083, 3.25, 16.949], [0.709, 1.508, 15.329], [2.038, 0.804, 19.203], [5.454, 4.488, 17.449], [5.731, 5.761, 15.726], [9.054, 3.446, 18.93]]}, "run_times": ["melt and quench of 2 cells with the learned potential PET-MAD, 64 runs (155 atoms): 2,238 to 5,243 s each on 4 vCPUs (AMD EPYC, Intel Xeon).", "r²SCAN relaxation, 128 runs (155 atoms): 98 to 640 s each on 16 vCPUs (AMD EPYC, Intel Xeon).", "HSE06 single point, 4 runs (155 atoms): 400 to 647 s each on 16 vCPUs (AMD EPYC)."]}